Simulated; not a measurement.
{"property": "XPS core-level shifts at a defect", "host": "α-quartz SiO₂", "formula": "SiO2", "space_group": "P3_221", "defect": "Mg on a site of Si next to an interstitial H", "symbol": "Mg_Si–H_i(-1)", "charge": -1, "series": ["Core-level shifts of Mg in α-quartz SiO₂", "Core-level shifts of the host's atoms around a guest on a site of Si next to an interstitial H in α-quartz SiO₂"], "method": "Every value is calculated by DFT, and not measured, in the plane-wave PAW program VASP 6.6.1. The cell has 144 sites, on a lattice from r²SCAN in our DFT code, with one mean-value k-point, a cutoff of 410 eV and the PAW files H, Mg_GW, O and Si_GW. The start is the lowest state of this charge in an earlier search of many sites, shapes and spins, in r²SCAN and HSE06. Its relaxation is in the meta-GGA r²SCAN, as a closed shell. That state's bonds, charges and core levels are used to choose at most three atoms, within 5.5 Å of the defect. On that structure, r²SCAN, the screened hybrid HSE06 and the GGA PBEsol give each one's binding energy as the difference of two total energies (ΔSCF), without and with a whole core hole. Its electron leaves the cell, the valence electrons relax, and the atoms and the other core electrons are held. The hole has no spin, and there is no spin–orbit coupling. Such an energy holds a constant of the PAW file, so only its shift is given, from a reference in the same supercell. Our own code aligns each cell with the perfect one by its far atoms' core levels, and takes out the potential of a charged defect's images, as Kumagai and Oba's point charges (Phys. Rev. B 89, 195205) in the crystal's calculated static permittivity. Bader charges are from critic2, with the smooth valence density summed in the whole density's basins, so they can differ from all-electron ones. The warm-ups start from neutral atoms' density, which in a charged cell draws a harmless warning from VASP's mixer (BRMIX).", "definitions": "A positive shift is to a higher binding energy. It's that between two peaks of one sample, with one Fermi level, in the limit of few defects. A defect that moves the Fermi level also moves all the peaks together, which isn't counted. A charged defect's own potential is counted, with no screening by free carriers or by a nearby defect of the other sign. The initial-state part is from the Kohn–Sham core level in the ground state, and the screening part is the rest, which is negative where the electrons screen the hole better than at the reference. The final state is the one that an SCF with a closed shell reached, and there are no satellites, widths or intensities. Few atoms lie beside a dilute defect, so a shift doesn't show that its peak could be seen. A small v is a vacancy.", "lab_check": "This method missed its lab check, whose mark was a mean miss of 25%. On 36 shifts of a host's atom with one or two known bonds changed, r²SCAN's mean miss was 0.63 eV, or 56% of the measured shifts' mean size (59% in HSE06 and 52% in PBEsol). Of the 34 that were measured at 0.3 eV or more, it gave 33 the right sign and 1 almost no shift, but it gave the smaller shift of Si–H in silicon the wrong sign. All are lines of O, C, Si, Ge or As, so no metal's line was checked, and none was measured at a lone defect in a bulk crystal. They are of the same bond at a surface, at an interface or in a film, where its strain, screening and charge differ. Our shift was too large in 13 of the 14 where our defect was charged (mostly O–H), and too small in 15 of the 22 where it was neutral. On 6 shifts between two forms of a guest, mostly in heavily doped or implanted samples, r²SCAN's mean miss was 2.55 eV (89%), with every sign right. Most of that miss is from two shifts in SiO₂ between forms of opposite charge, which it made about 2.5 times too large.", "known_error": "In our tests in r²SCAN, a cell about twice as large moved 35 shifts at 16 charged defects by a mean 0.02 eV (1.5% of their mean size) and at most 0.08, and 12 shifts at 6 neutral ones by a mean 0.04 eV (6%) and at most 0.15, at a deep defect in silicon. A cutoff of 600 eV with harder PAW files for the light elements moved 20 shifts by a mean 0.01 eV (0.7%). Like atoms' core levels in the perfect cells differ by up to 0.04 eV, and mostly by under 0.01, so a shift of under 0.1 eV means little. Searching 61 defects again, with three times the random moves, found a lower state at 7 of their 183 stable charges (4%).", "notes": ["H has no core level.", "In our test on one pair of gas molecules, the frozen core of this PAW file for Mg made the Mg 2p shift 13% larger than all-electron ΔSCF's in PySCF."], "lines": [{"line": "Mg 2p", "atom": "Mg1", "which": "the defect's own Mg", "neighbours_in_r²SCAN": "4 O at 1.84 to 2.07 Å", "Bader_charge_in_r²SCAN_e": 1.67, "against": "the line of Mg_Si(-2) in the same crystal", "shift_eV": {"r²SCAN": 1.82, "HSE06": 1.84, "PBEsol": 1.77}, "agreement_between_methods": "The three methods agree on the sign. They span 0.07 eV, or 4% of their mean size.", "parts_in_r²SCAN_eV": {"initial_state": 1.78, "screening": 0.04}, "alignment_and_images_included_in_r²SCAN_eV": 0.76, "reference_sites_in_r²SCAN": [{"neighbours": "4 O at 1.89 to 1.90 Å", "Bader_charge_e": 1.66}]}, {"line": "O 1s", "atom": "O3", "which": "an O that is bonded to H, and is on or near a site of its own, 1.0 Å from the nearest part of the defect", "neighbours_in_r²SCAN": "1 H at 0.99 Å, 1 Si at 1.64 Å and 1 Mg at 2.07 Å", "Bader_charge_in_r²SCAN_e": -1.51, "against": "the line of O in the perfect crystal", "shift_eV": {"r²SCAN": 0.06, "HSE06": 0.08, "PBEsol": 0.0}, "agreement_between_methods": "The three methods agree that it's within 0.1 eV of zero. They span 0.08 eV.", "parts_in_r²SCAN_eV": {"initial_state": -0.18, "screening": 0.24}, "alignment_and_images_included_in_r²SCAN_eV": -0.74, "reference_sites_in_r²SCAN": [{"neighbours": "2 Si at 1.61 to 1.62 Å", "Bader_charge_e": -1.62}]}, {"line": "O 1s", "atom": "O4", "which": "of the O at and around the defect, the one with the largest initial-state shift, which is on or near a site of its own, 1.8 Å from the nearest part of the defect", "neighbours_in_r²SCAN": "1 Si at 1.56 Å and 1 Mg at 1.84 Å", "Bader_charge_in_r²SCAN_e": -1.59, "against": "the line of O in the perfect crystal", "shift_eV": {"r²SCAN": -3.26, "HSE06": -3.29, "PBEsol": -3.17}, "agreement_between_methods": "The three methods agree on the sign. They span 0.12 eV, or 4% of their mean size.", "parts_in_r²SCAN_eV": {"initial_state": -3.02, "screening": -0.24}, "alignment_and_images_included_in_r²SCAN_eV": -0.72, "reference_sites_in_r²SCAN": [{"neighbours": "2 Si at 1.61 to 1.62 Å", "Bader_charge_e": -1.62}]}], "structure_in_r²SCAN": {"shape": "One Mg lies 0.39 Å from a 4-fold site of Si, with 4 O at 1.84 to 2.07 Å and 1 H at 2.22 Å. One H lies between the sites, with 1 O at 0.99 Å. Those two atoms are 2.22 Å apart.", "largest_force_eV_per_Å": 0.02, "nearest_and_most_shifted_atoms": {"columns": "atom, x, y and z (Å from the defect's middle), Bader charge (e), and initial-state shift (eV; Mg 2p, O 1s and Si 2p) from its own site in the perfect crystal, or for one of the defect's own atoms from its reference", "rows": ["Mg1 -1.068 -0.110 0.288 +1.67 +1.78", "H2 1.068 0.110 -0.288 +0.70 –", "O3 0.464 0.471 -0.979 -1.51 -0.18", "O4 -2.056 -1.456 -0.485 -1.59 -3.02", "O5 -1.933 1.453 0.740 -1.59 -2.98", "O6 0.389 -0.623 1.394 -1.58 -2.74", "Si7 0.840 1.924 -1.628 +3.23 -0.51", "O8 3.270 -1.179 -0.476 -1.62 -0.48", "O9 3.280 1.081 0.811 -1.62 -0.46", "O10 2.301 1.780 -2.286 -1.62 -0.51", "O11 0.848 3.044 -0.470 -1.62 -0.55", "Si12 -1.779 2.385 1.983 +3.21 -1.76", "Si13 0.805 -2.015 1.982 +3.21 -1.67", "Si14 -1.821 -2.469 -1.645 +3.21 -1.78", "Si15 4.231 -0.064 0.184 +3.23 -0.42", "O16 -2.672 -1.888 2.599 -1.62 -0.67", "O17 0.803 -3.196 0.848 -1.62 -1.10", "O18 -2.672 -2.063 -2.987 -1.62 -1.06"]}, "references": {"Mg_Si(-2)": "One Mg lies on a 4-fold site of Si, with 4 O at 1.89 to 1.90 Å."}, "primitive_cell_Å": ["4.9192 0.0000 0.0000", "-2.4596 4.2602 0.0000", "0.0000 0.0000 5.4160"], "supercell_matrix": [[-2, 1, 0], [-2, -3, 0], [2, 1, 2]], "nearest_image_Å": 13}, "run_times": ["r²SCAN relaxation in VASP, with core levels and a triplet's single point, 2 runs (144 to 145 atoms): 979 to 1,152 s each on 16 vCPUs (AMD EPYC).", "r²SCAN relaxation of the perfect cell in VASP, with core levels and Bader charges (144 atoms): 271 s on 16 vCPUs (Intel Xeon).", "r²SCAN single point in VASP, and its Bader charges in critic2, 3 runs (144 to 145 atoms): 145 to 195 s each on 16 vCPUs (AMD EPYC, Intel Xeon).", "r²SCAN single points without a core hole and with each, in VASP, from a semilocal warm-up, 3 runs (144 to 145 atoms): 248 to 836 s each on 16 vCPUs (AMD EPYC, Intel Xeon).", "HSE06 single point without a core hole, in VASP, from a semilocal warm-up, 3 runs (144 to 145 atoms): 608 to 944 s each on 16 vCPUs (AMD EPYC).", "HSE06 single point with a core hole, in VASP, from a semilocal warm-up, 5 runs (144 to 145 atoms): 589 to 1,044 s each on 16 vCPUs (AMD EPYC, Intel Xeon).", "PBEsol single points without a core hole and with each, in VASP, from a semilocal warm-up, 3 runs (144 to 145 atoms): 157 to 383 s each on 16 vCPUs (AMD EPYC, Intel Xeon).", "PBEsol single point without a core hole, in VASP, from a semilocal warm-up (144 atoms): 74 s on 16 vCPUs (Intel Xeon)."]}